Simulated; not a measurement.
{"step": "NO* → N* + O*", "face": "RuAl(110)", "about": "Part of a network of reactions for the thermal atomic layer deposition of RuAl on itself. The slab was cut from the crystal at rev-vdW-DF2's lattice (a = 2.993 Å), and is 6.3 Å thick, with its lowest 50% of atoms held and Al and Ru outermost. In rev-vdW-DF2 its surface energy is 42% above that of the lowest face that was tried, (100), at chemical potentials midway between those of the film's equilibria with its two neighbouring solids. In rev-vdW-DF2's tests of this slab with Cl, CO and an adatom, a finer k-mesh than the energies' moved an energy of adsorption by up to 0.007 eV (0.4%), a wider cell (where the site was the same) by 0.01 eV (0.6%), and more held layers by 0.05 eV (2.7%), where the percentages are of those energies' mean size. The clean slab has no moment in rev-vdW-DF2, but r²SCAN+rVV10 has a magnetic state that is 1 meV an atom lower, which isn't used.", "method": "Plane-wave PAW DFT in our DFT code. rev-vdW-DF2 made the structures and vibrations, from starts that learned potentials proposed, and r²SCAN+rVV10, optB88-vdW and RPBE are single points on those structures. optB88-vdW is close kin to rev-vdW-DF2, so their agreement shows little, and RPBE has no dispersion, so it binds large fragments too weakly. A star marks what is adsorbed. Each fragment is alone in its cell on a clean face, where a film that grows is crowded and rough. Energies are electronic, with no zero-point energy unless they say so. The slab is Al32Ru32, with its lowest 32 atoms held, in a cell of 1.01 nm² by 20 Å, with a dipole correction. Its k-mesh is 2×2 shifted for structures and 3×3 for energies, which are extrapolated from a Gaussian smearing of 0.2 eV. Each energy had a search for lower electronic states. rev-vdW-DF2's also tested for a magnet, and the other methods have spin only where it found one. Wavenumbers are with the slab held still, so by the reduced mass the stretch of a bond to one of its atoms is too low, by up to about half where that atom is much the lighter. Reactants and products are each at their lowest found, and apart, from runs that aren't among those timed here. Atoms count as bonded within 1.22 times the sum of their covalent radii plus 0.1 Å, and hollows of different stacking aren't told apart.", "search": "The learned potential PET-MAD began 18 scans and 40 guesses with the bonds half made, and refined the lowest, which it also tried at 24 other places. Another learned potential climbed from 32 copies of the lowest tops. DFT tried 1 of the lowest paths, and a lower one may exist. Moves between sites and conformers are taken to be faster than the step. One calculator jumped between all these structures, which is the likely cause of any warning on its trajectory's energy.", "known_errors": ["Against 15 barriers of small molecules on Ru, Rh, Ir and NiAl, derived from measurements (three are those of functionals that match molecular beams, one of them RPBE), the mean absolute error was 0.41 eV (46% of the mean size) in rev-vdW-DF2, 0.50 (55%) in r²SCAN+rVV10, 0.35 (39%) in optB88-vdW and 0.16 (18%) in RPBE. On average rev-vdW-DF2 put the 7 from the gas 0.56 eV (77%) too low, the 5 splittings on the surface 0.29 eV (31%) too low and the 3 recombinations 0.28 eV (22%) too high. In rev-vdW-DF2, 29 differences between them of over 0.2 eV (0.87 on average) were 58% off, and 86% had the right sign. So rev-vdW-DF2 missed our pass mark (0.2 eV and 25%, with differences under 50% off and 85% right in sign). RPBE met it. Trends between faces are barely tested. No measured case had a halogen, a precursor or a large ligand, or was on Mo or a silicide.", "A random 162 steps were searched again on PET-MAD alone, about three times as hard and from another seed. In rev-vdW-DF2 its top was over 0.1 eV lower (about 14% of a typical barrier) in 24, and that much higher in 11. Only 10 of the lower ones were converged saddles that lead to the products, and those were at most 0.5 eV lower.", "As a test of the program alone, VASP made r²SCAN+rVV10 single points on the same structures for 1099 steps of smaller fragments without spin. Its barriers differed from our DFT code's by a mean 0.004 eV (0.6% of their mean size), and by at most 0.03."], "outcome": "The top is a saddle that was converged on DFT's forces, with a negative curvature along its mode. DFT relaxations from its two sides gave the structures before and after it. Those could stop at 0.05 eV/Å, so either may be a shelf and no true minimum.", "top_above_the_reactants_eV": {"rev-vdW-DF2": 0.24, "r²SCAN+rVV10": 0.17, "optB88-vdW": 0.19, "RPBE": 0.66, "range": "0.49 eV, 156% of their mean size (0.07 eV without RPBE)"}, "reaction_energy_eV": {"rev-vdW-DF2": -2.2, "r²SCAN+rVV10": -2.52, "optB88-vdW": -2.27, "RPBE": -1.61, "range": "0.91 eV, 42% of their mean size (0.32 eV without RPBE)", "signs": "agree"}, "rates": {"about": "By transition-state theory, at kT/h over the highest in free energy of the top and the two sides, with no tunnelling, diffusion or count of equivalent paths. Where two fragments meet, a constant is per site, and is to be multiplied by both coverages. The adsorbate's atoms vibrate harmonically on a rigid slab, with imaginary modes and those under 50 cm⁻¹ raised to that, which understates the entropy of what is loosely bound.", "°C": [200, 300, 400], "forward": {"rev-vdW-DF2_zero_point_change_to_the_top_eV": -0.07, "rev-vdW-DF2_prefactor_over_the_top_at_300_°C_per_s": "7.9e+11", "log10_rate_constant_per_s": {"rev-vdW-DF2": [10.1, 10.5, 10.7], "r²SCAN+rVV10": [10.9, 11.1, 11.2], "optB88-vdW": [10.7, 10.9, 11.1], "RPBE": [5.6, 6.8, 7.5], "range": [5.3, 4.3, 3.7], "range_without_RPBE": [0.8, 0.6, 0.5]}}, "backward": {"rev-vdW-DF2_zero_point_change_to_the_top_eV": -0.04, "rev-vdW-DF2_prefactor_over_the_top_at_300_°C_per_s": "1.5e+13", "log10_rate_constant_per_s": {"rev-vdW-DF2": [-12.4, -7.9, -4.7], "r²SCAN+rVV10": [-15.0, -10.1, -6.6], "optB88-vdW": [-12.6, -8.0, -4.9], "RPBE": [-10.6, -6.4, -3.5], "range": [4.4, 3.7, 3.1], "range_without_RPBE": [2.6, 2.2, 1.9]}}}, "in_rev-vdW-DF2": {"apart": {"NO*": "N to 1 Ru", "N*": "N to 1 Al and 2 Ru", "O*": "O to 1 Al and 2 Ru"}, "along_the_path": {"before": {"eV_against_the_top_on_the_structures_mesh": -0.08, "parting_N1–O2_Å": 1.42, "bonded": "N to 2 Ru; O to 1 Al and 1 Ru"}, "top": {"eV_against_the_top_on_the_structures_mesh": 0.0, "parting_N1–O2_Å": 1.65, "bonded": "N to 2 Ru; O to 1 Al and 1 Ru"}, "after": {"eV_against_the_top_on_the_structures_mesh": -2.3, "parting_N1–O2_Å": 3.21, "bonded": "N to 1 Al and 2 Ru; O to 2 Al and 1 Ru"}}, "at_the_top": {"bonds_to_the_slab_Å": {"N1–Ru(s)": [1.89, 1.92], "O2–Al(s)": [1.83], "O2–Ru(s)": [2.19]}, "own_bonds_Å": {"N1–O2": 1.65}, "bader_charge_e": -1.48, "bader_charges_e": {"N1": -0.54, "O2": -0.94}, "work_function_eV": {"clean": 4.91, "with_it": 5.25}, "d_band_centre_of_the_bonded_atoms_when_clean_eV": -0.83, "largest_move_of_a_slab_atom_Å": 0.23, "wavenumbers_cm-1": "396i 165 306 461 507 556", "structure_Å": "N1 0.00 0.00 1.30; O2 0.75 -1.46 1.49; Ru(s) 0.80 1.17 0.06; Ru(s) -0.89 -1.17 0.07; Al(s) 1.89 -1.37 0.06"}}, "run_times": ["a search for a fragment's poses with the learned potential PET-MAD (66 atoms): 165 s on 16 vCPUs (Intel Xeon).", "a search for a step's saddles with the learned potential PET-MAD (66 atoms): 357 s on 16 vCPUs (AMD EPYC).", "rev-vdW-DF2 search for a saddle and its ends in our DFT code, with the learned potential PET-MAD choosing the steps (66 atoms): 166 s on 16 vCPUs (AMD EPYC).", "rev-vdW-DF2 relaxation of a slab in our DFT code (64 atoms): 22 s on 16 vCPUs (AMD EPYC).", "rev-vdW-DF2 single point on a slab in our DFT code, with a search for lower electronic states, 3 runs (64 to 66 atoms): 14 to 338 s each on 16 vCPUs (AMD EPYC, Intel Xeon).", "r²SCAN+rVV10 single point on a slab in our DFT code, with a search for lower electronic states, 2 runs (64 to 66 atoms): 138 to 145 s each on 16 vCPUs (Intel Xeon).", "optB88-vdW single point on a slab in our DFT code, with a search for lower electronic states, 2 runs (64 to 66 atoms): 28 to 49 s each on 16 vCPUs (AMD EPYC, Intel Xeon).", "RPBE single point on a slab in our DFT code, with a search for lower electronic states, 2 runs (64 to 66 atoms): 22 to 48 s each on 16 vCPUs (AMD EPYC, Intel Xeon).", "searches for saddles and their ends with a learned potential, and not DFT (66 atoms): 4 s on one shared H100.", "rev-vdW-DF2 force constants of an adsorbate by finite differences in our DFT code (66 atoms): 386 s on 16 vCPUs (Intel Xeon)."]}